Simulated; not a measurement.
{"formula": "Cd4SeS3", "space_group": "R3m", "property": "point defect", "of": {"defect": "Se vacancy"}, "method": {"name": "HSE06 supercell at one k-point, with the atoms held where r²SCAN+rVV10 left them after a search in PBEsol, and corrected for its size", "program": "VASP 6.6.1, with our DFT code for the band gap and the permittivities, and pydefect 0.10.1 for the correction", "known_error": "Seven anion vacancies' levels were 0.5 eV from measured ones on average."}, "notes": ["Charges from +2 to 0 were calculated, in a supercell of 56 atoms whose images lie 11.1 Å apart. There, at one mean-value k-point, away from Γ, VASP relaxed seven defect structures with PBEsol, and then, with r²SCAN+rVV10, the best at each charge that the defect held. A relaxation stops, often at its first step in the second functional, once it is predicted to gain under 4 meV more in the first or 8 meV in the second, and that gain is counted. One that runs out of steps may have up to 50 meV left. The size correction (after Kumagai and Oba) uses a static permittivity of 9.2.", "The remaining notes are on the crystal's structure and ground state.", "The gap in r²SCAN+rVV10 is typically 20 to 30% too narrow, by our tests."], "caution": "Some of these results are doubtful; see the notes after them.", "values": {"host_band_gap_eV": 1.71, "stable_charges": [2, 0], "further_charges_may_be_stable": true, "transition_levels": [{"charges": "+2/0", "above_valence_band_eV": 0.91, "below_conduction_band_eV": 0.8}]}, "structure": {"cell": {"a": 4.179, "c": 40.993}, "sites": [["Cd", "3a", 0, 0, 0], ["Cd", "3a", 0, 0, 0.2447], ["Cd", "3a", 0, 0, 0.4964], ["Cd", "3a", 0, 0, 0.7481], ["Se", "3a", 0, 0, 0.3091], ["S", "3a", 0, 0, 0.0617], ["S", "3a", 0, 0, 0.5582], ["S", "3a", 0, 0, 0.8099]], "relaxed_in": "r²SCAN+rVV10", "starting_structure": "a calculated one from the Alexandria database"}, "ground_state": {"method": "r²SCAN+rVV10", "program": "our DFT code", "energy_above_hull_meV_per_atom": 7, "magnetic_order": "none"}, "notes_on_the_results": {"notes": ["VASP then ran HSE06 on three of the defect's structures and on the perfect cell, with the atoms held. Those are the states that were stable in r²SCAN or might become so, and the hybrid hasn't tested any other charge. The valence-band top is the perfect cell's highest level, moved by r²SCAN's step from its k-point to the true top, and the gap of 1.7 eV is HSE06's by our DFT code.", "As the Fermi level rises through the gap, the defect's charge goes from +2 to 0. (+2/0) lies 0.91 eV above the valence-band top and 0.80 eV below the conduction-band bottom. It takes more than one electron at once (negative U), and there the charge +1 lies 0.50 eV higher. No negative state was found to be stable in the gap.", "Counting from the valence-band top, the study from r²SCAN+rVV10's energies, in the same gap, has (+2/0) at 0.67 eV.", "At a charge of +2, its 4 nearest Cd (at first 2.61 to 2.64 Å away) move about 0.55 Å outwards. At a charge of 0, its 4 nearest Cd (at first 2.61 to 2.64 Å away) move by up to 0.5 Å outwards and 0.7 Å inwards.", "No run was made at a negative charge, since the search stops where PBEsol shows no level of the defect's own for more electrons, so such a state isn't ruled out.", "The remaining notes are on the crystal's structure and ground state.", "Another structure of this formula, one from Alexandria in space group Pmn2_1, lies 5 meV per atom below the crystal."]}, "run_times": {"this_property": ["Our DFT code, r²SCAN single point, 2 runs (8 atoms): 6 s (64 k-points) and 13 s (196 k-points) on 4 vCPUs (AMD EPYC).", "Our DFT code, r²SCAN single point with band energies, 3 runs (8 atoms): from 8 s (64 k-points, bands at 7 k-points) to 15 s (64 k-points, bands at 41 k-points) on 4 vCPUs (AMD EPYC), summing to 33 s.", "Our DFT code, HSE06 single point (8 atoms, 100 k-points): 40 s on 16 vCPUs (AMD EPYC).", "Our DFT code, r²SCAN DFPT Γ-point phonons, permittivity and Born charges with their ground state (8 atoms, 128 k-points, 432-point k-mesh for the density and further k-points of its own for the field's response): 83 s on 16 vCPUs (AMD EPYC).", "pydefect, finite-size charge corrections, 8 runs: 2 to 3 s each on 4 vCPUs, summing to 20 s.", "Its runs, timed or not, include those on the perfect crystal, and the semilocal search for the defect's structures."]}}